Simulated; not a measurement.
{"title": "Electromigration: the electrons' wind on dissolved Ti as it jumps into a vacancy of Au", "method": "Plane-wave PAW DFT, at 570 eV with a Fermi–Dirac smearing of 0.1 eV and no spin–orbit coupling, in a cell of 64 sites at the cold lattice. r²SCAN relaxed this named jump's ends, from shaken starts, and its path, by a nudged elastic band of five images, and searched its start and top for lower electronic states. Other routes through the crystal weren't searched here. On a spline through that band, and with no further relaxation, 21 images (half of them by symmetry) gave self-consistent Hamiltonians on 4×4×4 k-points, which the program projected on s, p and d orbitals on 2×2×2. The highest energy is that of a parabola through the top three. The wind is from our own script, and not from that program. It sets each Hamiltonian into the infinite crystal, solves for the scattered waves at the Fermi level (broadened by 0.06 eV) to all orders, fills them as a current would with one relaxation time for all, in both spins, and sums their work on the atom and its yielding neighbours. Between images it interpolates the Hamiltonians by a cubic, and takes more points of that wherever the force peaks. PBEsol and RPBE take the same path, scaled to each one's own volume of the crystal, and start from the same spin state. In r²SCAN we ran the images again and followed the atom's d shell. A search for lower states, which alone had fewer k-points, gave a further start at the first image and the middle one. Wherever an orbital's filling changed by over 0.2 between two images, or the shell's moment by over 0.5 μB, each one's state started a run at the other, and images were added between them unless both states lasted. The lowest state found is taken at each place, to within 2 meV. Each state has its own cubic, and a switch runs along a straight line between two Hamiltonians. This is a jump in the bulk, whereas atoms in a thin line mostly move along its boundaries and faces.", "our tests": "From cells of 64 sites to ones of 108 or 125, r²SCAN's K changed by 1 to 11% for the own atoms of Al, Cu and Mo, by 9 µΩ·cm (over half of a value near zero) for Rh's, and by 40% for Ni in NiAl. From about 100 sites to twice as many, it changed by 7% for that jump and by 4% for one of Al in CuAl2. Twice as many images changed it by 2% or less for Mn in Cu and Nb in Al3Nb, by 3 and 12 µΩ·cm (17% and nearly all, of values near zero) for Ir in IrAl and Rh in RhSi, and by 6 to 48% for Co in Cu, Rh, Ir, W and Co2Si, whose electronic state seems to switch on the way. A band of 11 images changed it by at most 5% in five crooked jumps, and twice the broadening raised Mo's by 11%. On unrelaxed jumps in PBEsol, a rough second route through the program's own linear response gave the force at the top within about 15% in Cu and Al and 35% in Mo. The single relaxation time is untested, and matters most where electrons and holes nearly cancel.", "lab check": "This method missed its lab check. Against 14 firmly measured effective charges times resistivities, nearly all in noble or simple metals, the main method had the wrong sign in 1 (sodium, whose cold cell distorted), and erred by a factor of 1.7 on average, with a wrong sign counted as tenfold. Against 14 less certain ones it had the wrong sign in 4, and the factor was 3.3. In transition metals its sign was wrong in 3 of 4. Most measurements include the direct force, and laboratories differ severalfold. We found none for Ru, Mo, Rh, Ir, W or a compound.", "host": {"formula": "Au", "structure": "fcc", "space group": "Fm-3m (225)", "a, b and c in r²SCAN, Å": [4.124, 4.124, 4.124]}, "jump": {"sites": "from the Au site to another", "length, Å": 2.92, "in units of a, b and c": [0.0, 0.5, 0.5]}, "result": {"about": "K is the current's work over the whole jump, divided by the jump's length, the charge e and the current density. It's negative where the atom is pushed along the electrons' flow, towards the anode, and K over the metal's resistivity is the wind's part of this jump's effective charge Z*. The field's direct force isn't in it. An element's measured Z* combines all the jumps that carry it through the crystal, and a solute's also has the flow of vacancies around it.", "the wind's coefficient K, in µΩ·cm, for a current along the jump": {"r²SCAN": -247, "PBEsol": -381, "RPBE": -494}, "K with the Fermi level 0.05 eV lower and higher, in r²SCAN": [-240, -255], "direction": "As calculated, with the current along the jump, the wind pushes it along the electrons' flow in each method, and their range is 66% of their mean. This record's doubts may reach the sign too.", "the size of its mean force at 10 MA/cm², in r²SCAN, eV/µm": 0.25, "the highest energy over the start, with no current, eV": {"r²SCAN": 0.8, "PBEsol": 1.05, "RPBE": 0.84}, "rates": {"about": "The common logarithm of (kT/h) exp(−E/kT), per second, for this jump once the vacancy is there, with the highest energy as E. The prefactor is assumed, so it may be a power of ten or two off. In our tests, larger cells changed such barriers by up to 7%, or by up to about 2.5 powers of ten at 105 °C.", "105 °C": {"r²SCAN": 2.2, "PBEsol": -1.1, "RPBE": 1.7}, "400 °C": {"r²SCAN": 7.2, "PBEsol": 5.3, "RPBE": 6.9}}}, "along the path, in r²SCAN": {"the atom's progress along the jump at each image, Å": [0.01, 0.08, 0.16, 0.26, 0.4, 0.56, 0.74, 0.93, 1.11, 1.28, 1.46, 1.64, 1.81, 1.99, 2.17, 2.35, 2.52, 2.65, 2.76, 2.84, 2.91], "energy at each image, eV": [0.0, 0.01, 0.05, 0.12, 0.23, 0.38, 0.52, 0.63, 0.72, 0.78, 0.8, 0.78, 0.72, 0.63, 0.52, 0.38, 0.23, 0.12, 0.05, 0.01, 0.0], "K in each stretch between images, µΩ·cm (none where the atom advances under 0.08 Å, though the work there counts in the whole)": [null, -423, -362, -312, -319, -320, -164, -139, -128, -123, -122, -128, -139, -164, -320, -322, -310, -362, -427, null], "its nearest atoms in r²SCAN, Å": {"at the start": ["1 Au at 2.79", "3 Au at 2.80", "1 Au at 2.85", "2 Au at 2.86", "2 Au at 2.87", "2 Au at 2.88"], "at the top": ["2 Au at 2.64", "2 Au at 2.65", "4 Au at 2.99"]}, "its moment at each image, μB": [0.9, 0.9, 0.9, 1.0, 1.0, 1.1, 1.1, 1.2, 1.2, 1.2, 1.2, 1.2, 1.2, 1.2, 1.1, 1.1, 1.0, 1.0, 0.9, 0.9, 0.9], "the whole defect's resistivity, µΩ·cm per at.%": {"by our script, with Ziman's formula, along the jump": {"at the start": 11.6, "at the middle image": 4.52}, "at the start, as a mean over directions": {"by that formula": 12.5, "by the program's own solver, in r²SCAN": 11.7}}}, "the states of the atom's d shell": {"our tests": "Our tests above were made without following the states. With that, about 30% more images changed r²SCAN's K by at most 2 µΩ·cm (4%) for Co in Cu, Rh, Ir and W. A state that no start or search reaches would still be missed.", "r²SCAN": {"self-consistent runs": 25, "switches in the path's first half": [{"the atom's progress, Å": 0.52, "made": "where the two states' energies cross or tie", "largest change in one orbital's filling (or 0.4 of that in the moment, if more)": 0.24, "its share of K, with its mirror image's, µΩ·cm": -3}, {"the atom's progress, Å": 0.6, "made": "across a short stretch, at each of whose ends we found only one state", "largest change in one orbital's filling (or 0.4 of that in the moment, if more)": 0.54, "its share of K, with its mirror image's, µΩ·cm": -16}]}}, "doubts": ["Some of these results are doubtful; see the notes after them."], "series": ["The electrons' wind on dissolved Ti in conductors for wiring", "The electrons' wind on atoms that jump 2.92 Å into a vacancy of Au"], "structures, in r²SCAN": {"crystal": {"primitive vectors, Å": [[0.0, 2.0622, 2.0622], [2.0622, 0.0, 2.0622], [2.0622, 2.0622, 0.0]], "atoms, Å": ["Au 0 0 0"], "supercell, in primitive vectors": [[4, 0, 0], [0, 4, 0], [0, 0, 4]]}, "the jump's two sites, Å": [[0.0, 0.0, 0.0], [0.0, 2.0622, 2.0622]], "the atom and its nearest at the start, from its first site": ["Ti -0.003 0.004 0.004", "Au -1.927 0.069 2.03", "Au 1.931 2.025 0.064", "Au -1.935 2.027 0.064", "Au 1.935 0.066 2.029", "Au 0 -2.013 -2.014", "Au -0.002 2.023 -2.021", "Au 0.001 -2.016 2.029", "Au 2.033 -2.021 0.006", "Au -2.034 -2.027 0.007", "Au -2.035 0.004 -2.029", "Au 2.033 0.005 -2.029", "Au 0.002 4.113 0.047", "Au 0.003 0.049 4.119", "Au -4.119 0.007 0.006", "Au 4.12 0.009 0.008", "Au -0.004 -4.147 0.004", "Au 0 0.002 -4.151"], "the atom and its nearest at the top, from its first site": ["Ti 0 1.031 1.031", "Au 2.215 2.049 0.01", "Au -2.215 0.013 2.052", "Au 2.217 0.01 2.052", "Au -2.217 2.053 0.01", "Au -0.004 -1.826 1.896", "Au 0.004 3.888 0.167", "Au -0.002 1.899 -1.834", "Au 0.002 0.164 3.897", "Au -2.06 4.055 2.068", "Au 2.06 -1.993 -0.006", "Au -2.059 2.068 4.057", "Au 2.059 -0.006 -1.995", "Au -2.062 -1.996 -0.006", "Au -2.062 -0.005 -1.997", "Au 2.062 4.058 2.069", "Au 2.062 2.067 4.06", "Au 0.001 4.061 4.063", "Au -0.001 -1.999 -2"]}, "notes_on_the_results": {"doubts": ["The band itself, on fewer k-points, had its top at 0.94 eV.", "In r²SCAN the atom's d shell abruptly changes its filling, so K is rough. The straight line between two Hamiltonians is an assumption, and these runs can't say whether a real atom has such states. ", "In r²SCAN an image's electronic state has less symmetry than its atoms. We kept to one of that state's equivalent copies, which share their K along the jump.", "The functionals differ widely here. A magnetic defect's scattering depends on how near each puts its spin-split levels to the Fermi level, so the first one's value is no surer than the others'.", "The search found moments, which the wind's runs have, but the path was relaxed without them."]}, "run_times": ["r²SCAN relaxation of the perfect crystal (1 atoms): 6 s on 8 vCPUs (AMD EPYC).", "r²SCAN relaxations and nudged elastic band in the DFT code (63 atoms): 4,363 s on 16 vCPUs (Intel Xeon 6975P-C).", "r²SCAN single points along a jump, with their models in local orbitals, in the DFT code (63 atoms): 8,213 s on 16 vCPUs (Intel Xeon 6975P-C).", "r²SCAN single points along a jump, with their models in local orbitals, in the DFT code (63 atoms): 1,206 s on one H100.", "PBEsol stresses of the perfect crystal, for its volume, in the DFT code (1 atoms): 8 s on 8 vCPUs (AMD EPYC).", "PBEsol single points along a jump, with their models in local orbitals, in the DFT code (63 atoms): 3,162 s on 16 vCPUs (Intel Xeon).", "RPBE stresses of the perfect crystal, for its volume, in the DFT code (1 atoms): 7 s on 8 vCPUs (AMD EPYC).", "RPBE single points along a jump, with their models in local orbitals, in the DFT code (63 atoms): 3,305 s on 16 vCPUs (Intel Xeon 6975P-C).", "r²SCAN residual resistivity in the DFT code (63 atoms): 290 s on 16 vCPUs (AMD EPYC)."]}